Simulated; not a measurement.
{"material": "amorphous SiO₂/largely crystalline HfO₂ with an oxide layer of 75% Ac and 25% Sr", "family": "dipole layers between amorphous silica and largely crystalline hafnia", "design": {"dopant": "Ac", "codopant": "Sr", "share": 25}, "added_cations_1e14_per_cm2": {"Ac": 5.44, "Sr": 1.81}, "method": "Learned potentials made this structure. NEP89 quenched the two films, and PET-MAD relaxed them, and then, with every mass set to 25 u, melted the middle of the stack at 5000 K, held it at 3200 K for 4.5 ps, cooled it to 1400 K in 9 ps and then to 100 K, and relaxed it. r²SCAN at 500 eV (PAW, Γ point, dipole correction) then relaxed it for up to 12 steps, towards 0.12 eV/Å. Atoms tagged 0 stayed where the potentials put them, and those tagged 2 moved as one body. The undoped stacks' and crystalline oxides' values were calculated beforehand in the DFT code, with the same PAW files. A threshold shift is the vacuum step of a blank, which is the same stack with a layer of HfO₂, less this stack's.", "check_against_measurements": "This method missed its check: for six elements, differences between mean shifts were 0.32 V off, where 0.25 was allowed and predicting no change gives 0.44. That supports a large change's direction, and not its size. The other quantities are unchecked. No measured shift was compared for Ac. Measured with Sr alone, in other stacks: the most negative of five caps of unknown dose (Kirsch et al., Applied Physics Letters, 2008), whose shifts were 0.25 to 0.6 V in size (Sivasubramani et al., VLSI Symposium 2007).", "limits": "There is no silicon channel, gate metal or fixed charge, and the layer was put at the interface by hand. The potentials have no explicit long-range electrostatics. PET-MAD's energies favour large dipoles more than r²SCAN's do, so it probably exaggerates differences between layers. The slab's free faces can set its gap. The melt's height is fixed by an assumed volume for each oxide, which the added thickness mostly repeats.", "note": "This is one small glass. Its step scatters from glass to glass by 0.6 to 1.2 V, depending on the layer, so only the mean of many is a prediction. A state's shares are as the DFT code divides it among the atoms, and another division would give other shares.", "zero_of_the_shifts": "The blank only adds HfO₂ to HfO₂, which should shift nothing, yet its vacuum step lies 0.26 ± 0.05 V from that of the stack with no layer, for an unknown cause. So the zero of these shifts is unsure by about that much, and those from the blank were mostly more negative than the measured ones.", "threshold_shift_of_all_cells_V": {"mean": -0.721, "standard_error": 0.079, "cells": 128, "mean_from_the_stack_with_no_layer": -0.456}, "r2SCAN": {"vacuum_step_hafnia_less_silica_eV": -1.447, "slab_gap_eV": 3.98, "highest_filled_state_shares": {"O": 0.95, "Si": 0.0, "Hf": 0.02, "Ac": 0.02, "Sr": 0.0}, "lowest_empty_state_shares": {"O": 0.41, "Si": 0.0, "Hf": 0.58, "Ac": 0.01, "Sr": 0.0}, "threshold_shift_V": 0.082, "largest_force_left_eV_per_angstrom": 0.671, "dopants": {"Ac": {"effective_coordination_number": 5.33, "oxygen_bond_angstrom": 2.505, "share_of_its_oxygens_on_Si": 0.46, "share_of_its_oxygens_on_Hf": 0.64}, "Sr": {"effective_coordination_number": 6.45, "oxygen_bond_angstrom": 2.599, "share_of_its_oxygens_on_Si": 0.93, "share_of_its_oxygens_on_Hf": 0.2}}, "Si_O_Si_bridges": 38, "oxygens_on_one_Si": 20, "O_O_bonds": 0}, "structure_from_the_learned_potentials": {"cell_angstrom": [10.5, 10.5, 30.0], "elements": "O O O O O Si Si O Si Si Si Si O O O O O O Si O O O Si O Si Si O Si Si O O O O O O Si O O O O Si O O O O Si Si Si O O O Si Si Si O O O O O O O Si O O O Si O O Si Si O O Hf O O O Hf Hf O O O O Hf O O Hf O O Hf O Hf O O O Hf O O O O O Hf Hf O O O O O O O Hf O O O O O O O Hf Hf Hf Hf O O O O O Hf O O Hf Hf O O Hf Hf O O Hf Hf O Hf Hf O O O O O O O O O Ac Ac O O Ac O Ac O Sr Ac Sr Ac", "tags": "0001110111010010110000111011001110100011000101001010110000100111100011111221121121211121112222111222211222222112111211222111222222121121121112211111111111111111111", "positions_angstrom": [[0.65, 7.372, 8.791], [7.923, 1.244, 9.019], [8.606, 9.774, 6.006], [6.52, 6.618, 20.782], [3.67, 2.232, 9.84], [7.531, 6.999, 10.183], [7.054, 9.508, 6.449], [7.934, 5.94, 11.386], [7.91, 2.879, 9.369], [4.857, 7.588, 11.636], [3.577, 5.791, 7.381], [8.055, 9.113, 14.224], [9.646, 9.429, 8.314], [1.666, 3.479, 5.454], [8.811, 7.968, 10.16], [0.365, 2.667, 7.552], [1.122, 2.644, 10.551], [6.26, 7.82, 10.782], [6.63, 6.561, 7.184], [2.725, 1.775, 7.076], [2.504, 6.864, 6.782], [7.392, 6.573, 8.629], [6.386, 7.912, 19.77], [2.523, 0.706, 11.648], [8.73, 6.485, 12.757], [6.426, 0.661, 8.757], [5.882, 0.424, 10.247], [1.107, 5.382, 12.658], [10.016, 9.482, 6.746], [9.395, 3.806, 5.682], [9.014, 3.252, 10.518], [2.187, 5.821, 13.791], [5.228, 2.536, 12.063], [0.58, 0.2, 6.563], [8.186, 2.828, 14.999], [1.262, 1.297, 7.566], [8.175, 3.65, 7.995], [7.003, 2.709, 5.755], [6.385, 3.24, 9.842], [4.202, 8.865, 12.302], [0.353, 3.848, 6.406], [1.536, 0.612, 8.994], [5.041, 6.431, 7.473], [5.565, 2.256, 14.903], [3.737, 4.37, 6.636], [4.918, 3.012, 10.568], [5.783, 1.675, 6.065], [3.136, 2.977, 6.07], [10.355, 6.428, 12.604], [4.432, 2.27, 5.338], [5.424, 0.706, 18.746], [7.929, 3.869, 6.408], [3.193, 5.561, 10.371], [2.259, 1.487, 10.26], [6.676, 9.743, 8.022], [6.801, 7.912, 6.279], [5.627, 1.62, 7.699], [6.175, 0.134, 5.623], [8.145, 5.658, 13.989], [0.434, 5.36, 7.022], [0.163, 8.031, 6.329], [10.24, 8.513, 9.535], [0.256, 9.303, 10.815], [0.243, 3.872, 12.732], [8.43, 8.081, 12.97], [0.928, 6.899, 7.235], [2.892, 5.455, 8.813], [7.207, 5.324, 6.297], [6.885, 2.228, 15.814], [10.296, 2.784, 11.457], [1.836, 5.32, 11.218], [3.767, 7.038, 10.584], [1.716, 5.954, 20.618], [1.516, 0.081, 22.65], [10.261, 8.186, 24.66], [7.009, 9.211, 20.605], [10.113, 7.496, 19.05], [3.264, 1.498, 23.133], [4.437, 8.851, 14.994], [10.336, 0.903, 21.01], [6.765, 0.128, 24.604], [10.276, 7.454, 17.048], [10.262, 6.746, 23.136], [6.568, 3.336, 17.086], [8.776, 5.928, 18.832], [8.666, 4.954, 20.555], [5.012, 7.861, 22.846], [10.287, 2.571, 16.974], [1.405, 10.186, 20.406], [10.182, 3.832, 20.351], [5.013, 9.334, 24.235], [8.524, 5.332, 22.65], [3.263, 0.128, 24.606], [8.51, 7.858, 22.848], [4.604, 4.531, 17.223], [2.838, 4.322, 20.363], [1.254, 0.528, 18.639], [6.759, 8.187, 24.663], [5.012, 2.612, 22.843], [6.764, 5.377, 24.605], [5.013, 4.084, 24.233], [10.186, 3.046, 15.066], [10.454, 4.99, 15.615], [10.266, 5.377, 24.61], [3.263, 5.379, 24.608], [3.264, 8.188, 24.66], [8.524, 0.081, 22.65], [1.515, 5.331, 22.651], [10.265, 0.126, 24.608], [1.332, 5.958, 16.689], [7.026, 7.851, 18.276], [8.513, 2.609, 22.848], [3.207, 0.58, 20.794], [2.769, 7.116, 16.2], [5.071, 6.523, 12.867], [1.512, 7.859, 22.849], [1.347, 8.22, 19.965], [3.929, 6.995, 14.571], [3.261, 6.748, 23.135], [6.76, 6.748, 23.136], [1.513, 9.334, 24.235], [6.667, 1.281, 20.967], [4.891, 8.611, 19.551], [4.722, 3.384, 18.959], [5.018, 0.085, 22.65], [10.265, 2.937, 24.657], [8.513, 9.332, 24.235], [6.761, 2.938, 24.659], [1.516, 2.609, 22.846], [1.515, 4.083, 24.235], [8.496, 0.182, 20.493], [3.265, 2.937, 24.659], [8.353, 1.424, 18.938], [4.824, 5.036, 20.371], [6.762, 1.499, 23.134], [2.644, 4.331, 17.015], [10.15, 6.537, 21.0], [8.516, 4.083, 24.234], [5.084, 10.371, 20.523], [9.459, 9.381, 19.275], [6.54, 2.379, 19.045], [10.264, 1.496, 23.133], [5.014, 5.334, 22.649], [3.484, 6.653, 21.057], [1.083, 5.848, 18.696], [5.166, 5.658, 15.554], [7.412, 8.321, 15.494], [4.387, 4.548, 10.782], [7.239, 0.78, 16.456], [4.908, 5.904, 18.559], [9.831, 1.402, 12.129], [8.114, 6.172, 16.421], [4.838, 0.451, 13.06], [9.476, 9.734, 14.694], [7.093, 10.18, 13.479], [0.786, 10.206, 12.99], [0.741, 1.432, 14.699], [5.645, 9.392, 16.943], [6.84, 4.005, 20.287], [6.126, 4.371, 13.345], [9.78, 0.219, 17.008], [8.082, 10.197, 11.154], [1.317, 2.948, 18.902]]}, "structure_after_r2SCAN": {"cell_angstrom": [10.5, 10.5, 30.0], "elements": "O O O O O Si Si O Si Si Si Si O O O O O O Si O O O Si O Si Si O Si Si O O O O O O Si O O O O Si O O O O Si Si Si O O O Si Si Si O O O O O O O Si O O O Si O O Si Si O O Hf O O O Hf Hf O O O O Hf O O Hf O O Hf O Hf O O O Hf O O O O O Hf Hf O O O O O O O Hf O O O O O O O Hf Hf Hf Hf O O O O O Hf O O Hf Hf O O Hf Hf O O Hf Hf O Hf Hf O O O O O O O O O Ac Ac O O Ac O Ac O Sr Ac Sr Ac", "tags": "0001110111010010110000111011001110100011000101001010110000100111100011111221121121211121112222111222211222222112111211222111222222121121121112211111111111111111111", "positions_angstrom": [[0.65, 7.372, 8.791], [7.923, 1.244, 9.019], [8.606, 9.774, 6.006], [6.518, 5.704, 20.474], [3.672, 2.312, 9.722], [7.504, 7.054, 10.162], [7.054, 9.508, 6.449], [7.927, 5.92, 11.279], [7.924, 2.863, 9.364], [4.79, 7.663, 11.542], [3.577, 5.791, 7.381], [8.133, 9.066, 14.102], [9.646, 9.429, 8.314], [1.666, 3.479, 5.454], [8.783, 8.024, 10.156], [0.365, 2.667, 7.552], [1.148, 2.635, 10.489], [6.236, 7.867, 10.76], [6.63, 6.561, 7.184], [2.725, 1.775, 7.076], [2.504, 6.864, 6.782], [7.392, 6.573, 8.629], [6.342, 7.007, 19.478], [2.65, 0.711, 11.517], [8.757, 6.412, 12.641], [6.426, 0.661, 8.757], [5.876, 0.463, 10.244], [1.074, 5.284, 12.616], [10.016, 9.482, 6.746], [9.395, 3.806, 5.682], [9.035, 3.139, 10.528], [2.006, 5.679, 13.892], [5.155, 2.526, 12.021], [0.58, 0.2, 6.563], [8.189, 2.38, 14.522], [1.262, 1.297, 7.566], [8.175, 3.65, 7.995], [7.003, 2.709, 5.755], [6.424, 3.242, 9.86], [4.066, 8.928, 12.16], [0.353, 3.848, 6.406], [1.536, 0.612, 8.994], [5.041, 6.431, 7.473], [5.539, 2.602, 15.005], [3.737, 4.37, 6.636], [4.926, 3.005, 10.514], [5.783, 1.675, 6.065], [3.136, 2.977, 6.07], [10.384, 6.388, 12.458], [4.432, 2.27, 5.338], [5.379, -0.043, 18.493], [7.929, 3.869, 6.408], [3.26, 5.575, 10.349], [2.31, 1.511, 10.189], [6.676, 9.743, 8.022], [6.801, 7.912, 6.279], [5.627, 1.62, 7.699], [6.175, 0.134, 5.623], [8.238, 5.494, 13.823], [0.434, 5.36, 7.022], [0.163, 8.031, 6.329], [10.222, 8.505, 9.518], [0.276, 9.312, 10.765], [0.252, 3.827, 12.62], [8.404, 7.974, 12.893], [0.928, 6.899, 7.235], [2.892, 5.455, 8.813], [7.207, 5.324, 6.297], [7.006, 2.165, 15.609], [10.35, 2.708, 11.431], [1.98, 5.305, 11.288], [3.757, 7.087, 10.451], [1.759, 4.594, 20.264], [1.574, -0.949, 22.326], [10.318, 7.157, 24.336], [6.999, 8.297, 20.315], [10.39, 6.671, 18.862], [3.321, 0.468, 22.809], [4.398, 8.595, 14.82], [10.33, 0.013, 20.723], [6.822, -0.902, 24.28], [10.414, 6.801, 16.816], [10.319, 5.716, 22.812], [7.119, 3.266, 16.89], [8.932, 5.173, 18.601], [8.86, 4.008, 20.153], [5.069, 6.831, 22.522], [10.233, 1.599, 16.47], [1.498, 9.519, 20.089], [10.506, 3.024, 19.858], [5.07, 8.304, 23.91], [8.581, 4.303, 22.326], [3.32, -0.901, 24.282], [8.567, 6.829, 22.524], [4.802, 3.961, 16.683], [3.009, 3.137, 19.869], [1.329, -0.209, 18.268], [6.816, 7.157, 24.338], [5.07, 1.582, 22.518], [6.822, 4.347, 24.281], [5.07, 3.054, 23.909], [10.293, 2.36, 14.648], [10.557, 4.191, 15.464], [10.323, 4.348, 24.286], [3.32, 4.349, 24.284], [3.321, 7.159, 24.336], [8.581, -0.949, 22.326], [1.572, 4.301, 22.326], [10.322, -0.903, 24.284], [1.46, 5.41, 16.293], [6.976, 7.001, 17.986], [8.57, 1.58, 22.524], [3.299, -0.162, 20.585], [2.827, 6.787, 16.146], [4.949, 6.513, 12.699], [1.57, 6.829, 22.525], [1.446, 7.609, 19.726], [3.914, 6.744, 14.498], [3.319, 5.719, 22.811], [6.818, 5.718, 22.812], [1.57, 8.304, 23.911], [6.744, 0.366, 20.669], [4.876, 7.788, 19.289], [4.874, 2.577, 18.204], [5.075, -0.945, 22.325], [10.322, 1.907, 24.333], [8.571, 8.303, 23.911], [6.818, 1.908, 24.335], [1.573, 1.58, 22.522], [1.573, 3.053, 23.911], [8.506, -0.756, 20.198], [3.322, 1.907, 24.335], [8.388, 0.437, 18.602], [4.93, 4.091, 19.922], [6.819, 0.47, 22.81], [2.851, 3.84, 16.426], [10.311, 5.56, 20.703], [8.574, 3.053, 23.91], [5.146, 9.545, 20.239], [9.442, 8.428, 19.008], [6.664, 1.553, 18.45], [10.322, 0.466, 22.809], [5.071, 4.304, 22.324], [3.459, 5.495, 20.716], [1.317, 5.104, 18.332], [5.311, 5.545, 15.338], [7.791, 8.327, 15.526], [4.48, 4.578, 10.708], [6.89, 0.738, 16.405], [4.988, 5.143, 18.285], [9.977, 1.393, 12.269], [8.188, 5.598, 16.293], [4.797, 0.447, 13.059], [9.578, 9.816, 14.309], [7.046, 10.056, 13.433], [1.195, 9.876, 12.869], [1.413, 1.253, 14.3], [5.646, 8.75, 16.805], [7.002, 3.09, 19.811], [6.191, 4.402, 13.087], [9.752, -0.712, 16.857], [8.183, 10.291, 11.219], [1.591, 2.164, 17.972]]}, "run_times": ["melt and quench of 2 cells with the learned potential PET-MAD, 64 runs (163 atoms): 2,123 to 6,211 s each on 4 vCPUs (AMD EPYC, Intel Xeon).", "r²SCAN relaxation, 128 runs (163 atoms): 343 to 2,501 s each on 16 vCPUs (AMD EPYC, Intel Xeon).", "HSE06 single point, 4 runs (163 atoms): 776 to 2,224 s each on 16 vCPUs (AMD EPYC, Intel Xeon)."]}